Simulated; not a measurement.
{"formula": "BaPbBr4", "space_group": "P4/mmm", "property": "spin–orbit splittings at the band edges", "method": {"name": "r²SCAN with spin–orbit coupling", "program": "dft", "known_error": "In our tests on 11 semiconductors with no atom heavier than tellurium, r²SCAN's split-off energies were typically 5% under the measured ones (in Carrier and Wei, arXiv:cond-mat/0403409), while its gaps are usually too narrow, and its spin splittings have had only one test against measurement (Sakano et al., arXiv:1205.3005)."}, "notes": ["The bands, and so the gap, were made self-consistent with spin–orbit coupling, with no atom moved.", "The crystal has an inversion, which with time reversal keeps every level twofold, so no band's spins are split.", "The remaining notes are on the crystal's structure and ground state.", "Without spin–orbit coupling, the gap in r²SCAN+rVV10 of a halide of Tl or Pb is typically about 10% too narrow.", "With spin–orbit coupling a gap in r²SCAN+rVV10 is usually too narrow, so it needn't be nearer the real one than the gap without."], "structure": {"cell": {"a": 5.284, "c": 7.518}, "sites": [["Ba", "1a", 0, 0, 0], ["Pb", "1d", 0.5, 0.5, 0.5], ["Br", "4i", 0, 0.5, 0.2606]], "relaxed_in": "r²SCAN+rVV10", "starting_structure": "a calculated one from the Alexandria database"}, "values": {"r²SCAN_gap_without_the_coupling_eV": 3.02, "r²SCAN_gap_with_the_coupling_eV": 2.6, "valence_top_at": "M", "conduction_bottom_at": "Z", "valence_spin_splitting_meV": 0, "valence_spin_splitting_coefficient_α_eV_Å": 0, "conduction_spin_splitting_meV": 0, "conduction_spin_splitting_coefficient_α_eV_Å": 0}, "ground_state": {"method": "r²SCAN+rVV10", "program": "dft", "energy_above_hull_meV_per_atom": 44, "magnetic_order": "none"}, "notes_on_the_results": {"notes": ["Without the coupling, neither edge is a threefold level that lies clear of the other bands, so no split-off energy is given."]}, "run_times": {"this_property": ["r²SCAN single point, 2 runs (6 atoms): 6 s (75 k-points) and 10 s (245 k-points) on 4 vCPUs (Intel Xeon).", "r²SCAN single point with band energies, 2 runs (6 atoms, 75 k-points): 8 s (bands at 9 k-points) and 14 s (bands at 41 k-points) on 4 vCPUs (Intel Xeon).", "r²SCAN+SOC single point with band energies (6 atoms, 75 k-points, with a search for the band edges over many further k-points): 10 s on 16 vCPUs (Intel Xeon).", "Together these used 5.2 vCPU-minutes."]}}